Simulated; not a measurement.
{"formula": "DyRh2Zn20", "space_group": "Fd-3m", "property": "Bader charges", "method": {"name": "r²SCAN, with Bader's analysis of the density", "program": "our DFT code", "known_error": "In our tests on ten compounds of lanthanides with 4f in the core, our DFT code's charge on the lanthanide was 0.03 to 0.08 e higher than VASP's, and no other element's differed by more."}, "notes": ["Sites are numbered by element in the order of the structure's list, and are given only where an element's atoms differ by 0.05 e or more.", "A Bader charge is not an oxidation state: in a salt it's usually smaller, and in an alloy it also counts how the atoms share the space.", "Our own script averages the atoms' charges, and gives any maximum of the density on a bond between two like atoms of a non-metal or metalloid to those atoms.", "Electrons between the atoms, as in an electride, count as an atom's unless the density has a maximum there.", "The remaining notes are on the crystal's structure and ground state.", "Dy is calculated as trivalent, with its 4f electrons held in the core, so their moment and levels are left out. Its PAW file is pslibrary's, regenerated with an added f projector that was set by agreement with VASP."], "structure": {"origin_choice": 2, "cell": {"a": 14.018}, "sites": [["Dy", "8a", 0.125, 0.125, 0.125], ["Rh", "16d", 0.5, 0.5, 0.5], ["Zn", "16c", 0, 0, 0], ["Zn", "48f", 0.4869, 0.125, 0.125], ["Zn", "96g", 0.0598, 0.0598, 0.3236]], "relaxed_in": "r²SCAN", "starting_structure": "a calculated one from the Materials Project"}, "values": {"mean_charges_e": {"Dy": 1.43, "Rh": -0.94, "Zn": 0.02}, "charges_of_unlike_sites_e": {"Zn1": -0.13, "Zn2": 0.16, "Zn3": -0.02}, "mean_basin_volumes_Å3": {"Dy": 16.3, "Rh": 17.2, "Zn": 14.7}}, "ground_state": {"method": "r²SCAN", "program": "our DFT code", "energy_above_hull_meV_per_atom": 1, "magnetic_order_without_4f_moments": "none"}, "run_times": {"this_property": ["Our DFT code, r²SCAN single point with Bader charges (46 atoms, 5×5×5 k-mesh): 1.7 min on 16 vCPUs (Intel Xeon)."]}}